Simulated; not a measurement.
{"material": "IrSi on β-Ga₂O₃(001)", "family": "contacts to zinc oxide and gallium oxide", "design": {"semiconductor": "beta-Ga2O3", "face": "(001)", "contact": "IrSi"}, "name": "IrSi on β-Ga₂O₃(001)", "semiconductor": "beta-Ga2O3", "semiconductor_face": "(001)", "contact": "IrSi", "contact_structure": "MnP type", "contact_space_group": "Pnma", "spin": "none, so any magnetic order is left out", "terminating_element": null, "segregated_element": null, "method": "Periodic cells of alternating semiconductor and contact, each with two interfaces and its own orientation of the contact, which takes the strain. The learned potential PET-MAD chose each cell's endings and arrangement. The DFT code then relaxed all but the semiconductor's middle in r²SCAN (PAW, 480 eV). A barrier joins r²SCAN's Fermi level to the bulk's HSE06 band edges through the electrostatic potential in that middle. It and the interface energy are means of the cell's two interfaces. The interface energy is against the bulk semiconductor and the strained contact, whose strain energy is the learned potential's, at the chemical potentials given, which are in the middle of any range that is left free, and against the pure element for any added atoms. That with no reservoir has each cell at the potentials that favour it least, of those that the two crystals allow. A relaxation has settled once its forces are under 0.12 eV/Å and the next step promises under 0.03 eV, or once they are under 0.35 eV/Å and two steps have gained under 0.03 eV.", "check_against_measurements": {"summary": "This method failed its comparison with measurements on such contacts. Against published electron barriers of 28 contacts on ZnO and β-Ga₂O₃, it was 0.57 eV off (root mean square), and 0.28 eV too low on average. The difference between two contacts was 0.75 eV off, which is worse than the 0.25 eV of predicting none, as it makes barriers vary with the metal far more than measured ones do. Compounds and interface energies are unchecked. That comparison came before the search was made to favour stoichiometric faces, and a rerun of most of its cases was still worse than predicting none. The calculated gaps of ZnO and β-Ga₂O₃ are only 2.50 and 4.19 eV, against a measured 3.35 (as quoted in Allen's thesis, University of Canterbury, 2008) and 4.88 (as quoted by Mock et al., Physical Review B 96, 245205, 2017), so hole barriers are probably too low. So these values are this method's, and aren't known to be a real contact's.", "properties": {}}, "notes": ["every interface is clean and at 0 K; the search lets the outer 3 to 4 Å of each crystal mix, which for a reactive metal can take up most or all of the contact, as that may be only 11 Å thick", "the search is short and can miss the lowest arrangement, and the barriers have no image lowering or band bending", "the k-mesh is shifted to leave out the zone's centre, so states at a band's very edge aren't sampled; a negative barrier means that the Fermi level lies in the band, and its size is rough", "in choosing the cells, any more or less O than a stoichiometric face has was priced at whichever end of the semiconductor's range of chemical potentials favours it least"], "caution": "Some of these results are doubtful; see the notes after them.", "electron_barrier_eV": 0.36, "hole_barrier_eV": 3.82, "hse06_band_gap_eV": 4.19, "interface_energy_J_per_m2": 0.81, "interface_energy_with_no_reservoir_J_per_m2": 1.92, "values_are": "means over the cells", "cells_without_a_result": 0, "barrier_standard_error_eV": 0.18, "barrier_standard_error_is": "from these cells' scatter", "chemical_potentials_against_the_elements_eV": {"Ga": -2.61, "O": -1.74, "Ir": -0.73, "Si": -0.73}, "cells": [{"contact_face": "(100)", "contact_strains_percent": [-2.2, -6.6], "area_angstrom2": 74.5, "formula": "Ga64Ir40O104Si48", "electron_barrier_eV": -0.09, "hole_barrier_eV": 4.28, "interface_energy_J_per_m2": -0.22, "k_mesh": [4, 2, 1], "largest_force_eV_per_angstrom": 0.074, "relaxation_settled": true, "thickest_mixed_layer_angstrom": 0.0, "contact_atoms": 88, "contact_atoms_over_3.6_angstrom_from_the_semiconductors": 56, "structure_from_the_learned_potential": {"lattice_angstrom": [[-6.077, 0.0, 0.0], [0.0, -12.256, 0.0], [1.507, -4.623, 40.065]], "species": ["Si", "Si", "Si", "Si", "Ir", "Ir", "Ir", "Ir", "Ir", "Ir", "Ir", "Ir", "Si", "Si", "Si", "Si", "Si", "Si", "Si", "Si", "O", "O", "O", "O", "O", "O", "O", "O", "Ga", "Ga", "Ga", "Ga", "O", "O", "O", "O", "Ga", "Ga", "Ga", "Ga", "O", "O", "O", "O", "O", "O", "O", "O", "Ga", "Ga", "Ga", "Ga", "O", "O", "O", "O", "Ga", "Ga", "Ga", "Ga", "O", "O", "O", "O", "O", "O", "O", "O", "Ga", "Ga", "Ga", "Ga", "O", "O", "O", "O", "Ga", "Ga", "Ga", "Ga", "O", "O", "O", "O", "O", "O", "O", "O", "Ga", "Ga", "Ga", "Ga", "O", "O", "O", "O", "Ga", "Ga", "Ga", "Ga", "O", "O", "O", "O", "O", "O", "O", "O", "Ga", "Ga", "Ga", "Ga", "O", "O", "O", "O", "Ga", "Ga", "Ga", "Ga", "O", "O", "O", "O", "O", "O", "O", "O", "Ga", "Ga", "Ga", "Ga", "O", "O", "O", "O", "Ga", "Ga", "Ga", "Ga", "O", "O", "O", "O", "O", "O", "O", "O", "Ga", "Ga", "Ga", "Ga", "O", "O", "O", "O", "Ga", "Ga", "Ga", "Ga", "O", "O", "O", "O", "O", "O", "O", "O", "Ga", "Ga", "Ga", "Ga", "O", "O", "O", "O", "Ga", "Ga", "Ga", "Ga", "O", "O", "O", "O", "O", "O", "O", "O", "Si", "Si", "Si", "Si", "Si", "Si", "Si", "Si", "Ir", "Ir", "Ir", "Ir", "Ir", "Ir", "Ir", "Ir", "Si", "Si", "Si", "Si", "Si", "Si", "Si", "Si", "Ir", "Ir", "Ir", "Ir", "Ir", "Ir", "Ir", "Ir", "Si", "Si", "Si", "Si", "Si", "Si", "Si", "Si", "Ir", "Ir", "Ir", "Ir", "Ir", "Ir", "Ir", "Ir", "Si", "Si", "Si", "Si", "Si", "Si", "Si", "Si", "Ir", "Ir", "Ir", "Ir", "Ir", "Ir", "Ir", "Ir", "Si", "Si", "Si", "Si"], "cartesian_positions_angstrom": [[-0.698, -7.963, -15.322], [-3.736, -7.963, -15.322], [-3.826, -1.836, -15.322], [-0.787, -1.836, -15.322], [-2.21, -6.442, -14.232], [-5.248, -6.442, -14.232], [-5.356, -0.314, -14.235], [-2.318, -0.314, -14.235], [-0.779, -4.005, -14.224], [-3.756, -10.132, -14.225], [-3.817, -4.005, -14.224], [-0.718, -10.132, -14.225], [-2.348, -2.49, -13.194], [-5.386, -2.49, -13.194], [-5.229, -8.62, -13.195], [-2.19, -8.62, -13.195], [-3.637, -5.69, -12.549], [-3.929, -11.817, -12.551], [-0.599, -5.69, -12.549], [-0.891, -11.817, -12.551], [-2.531, -2.166, -11.627], [-5.569, -2.166, -11.628], [-5.064, -8.3, -11.625], [-2.026, -8.3, -11.625], [-3.369, -5.828, -10.936], [-0.331, -5.827, -10.936], [-4.203, -11.953, -10.941], [-1.165, -11.953, -10.941], [-4.473, -8.954, -10.073], [-1.435, -8.954, -10.073], [-3.111, -2.825, -10.074], [-0.072, -2.824, -10.074], [-6.006, -9.935, -9.76], [-4.617, -3.808, -9.769], [-1.578, -3.808, -9.769], [-2.968, -9.936, -9.76], [-4.615, -5.669, -9.476], [-1.578, -5.669, -9.476], [-2.985, -11.796, -9.466], [-6.024, -11.796, -9.466], [-4.556, -7.528, -8.875], [-1.518, -7.528, -8.874], [-3.036, -1.401, -8.872], [0.002, -1.401, -8.871], [-3.056, -5.515, -8.162], [-1.5, -11.643, -8.16], [-0.018, -5.515, -8.162], [-4.539, -11.643, -8.159], [-0.013, -7.402, -7.403], [-3.051, -7.402, -7.403], [-1.508, -1.277, -7.4], [-4.546, -1.277, -7.4], [-1.508, -3.186, -7.135], [-4.547, -3.186, -7.135], [-3.05, -9.312, -7.134], [-0.012, -9.311, -7.134], [-4.569, -10.301, -6.795], [-1.531, -10.301, -6.795], [-3.028, -4.176, -6.797], [-6.066, -4.176, -6.797], [-4.569, -7.034, -6.283], [-3.028, -0.907, -6.282], [-1.531, -7.035, -6.283], [0.011, -0.908, -6.282], [-4.56, -10.785, -5.052], [-3.037, -4.657, -5.052], [-1.522, -10.785, -5.052], [0.001, -4.657, -5.052], [-4.557, -7.505, -4.484], [-3.038, -1.377, -4.484], [-1.519, -7.505, -4.484], [0.0, -1.377, -4.484], [-4.557, -2.371, -4.196], [-3.038, -8.498, -4.196], [-1.519, -2.371, -4.196], [0.0, -8.498, -4.196], [-4.557, -4.28, -3.866], [-3.038, -10.408, -3.866], [-1.519, -4.28, -3.866], [0.0, -10.408, -3.866], [-4.557, -6.171, -3.178], [-3.038, -0.043, -3.178], [-1.519, -6.171, -3.178], [0.0, -0.043, -3.178], [-4.557, -10.242, -2.462], [-3.038, -4.115, -2.462], [-1.519, -10.242, -2.462], [0.0, -4.115, -2.462], [-4.557, -12.133, -1.775], [-3.038, -6.005, -1.775], [-1.519, -12.133, -1.775], [0.0, -6.005, -1.775], [-4.557, -1.787, -1.445], [-3.038, -7.915, -1.445], [-1.519, -1.787, -1.445], [0.0, -7.915, -1.445], [-4.557, -8.908, -1.156], [-3.038, -2.78, -1.156], [-1.519, -8.908, -1.156], [0.0, -2.78, -1.156], [-4.557, -5.652, -0.616], [-3.038, -11.78, -0.616], [-1.519, -5.652, -0.616], [0.0, -11.78, -0.616], [-4.557, -9.376, 0.616], [-3.038, -3.248, 0.616], [-1.519, -9.376, 0.616], [0.0, -3.248, 0.616], [-4.557, -6.119, 1.156], [-3.038, -12.247, 1.156], [-1.519, -6.119, 1.156], [0.0, -12.247, 1.156], [-4.557, -0.985, 1.445], [-3.038, -7.113, 1.445], [-1.519, -0.985, 1.445], [0.0, -7.113, 1.445], [-4.557, -2.894, 1.775], [-3.038, -9.022, 1.775], [-1.519, -2.894, 1.775], [0.0, -9.022, 1.775], [-4.557, -4.785, 2.462], [-3.038, -10.913, 2.462], [-1.519, -4.785, 2.462], [0.0, -10.913, 2.462], [-4.557, -8.857, 3.178], [-3.038, -2.729, 3.178], [-1.519, -8.857, 3.178], [0.0, -2.729, 3.178], [-4.557, -10.747, 3.866], [-3.038, -4.619, 3.866], [-1.519, -10.747, 3.866], [0.0, -4.619, 3.866], [-4.557, -0.401, 4.196], [-3.038, -6.529, 4.196], [-1.519, -0.401, 4.196], [0.0, -6.529, 4.196], [-4.557, -7.522, 4.484], [-3.038, -1.394, 4.484], [-1.519, -7.522, 4.484], [0.0, -1.394, 4.484], [-4.559, -4.241, 5.052], [-3.036, -10.369, 5.052], [-1.521, -4.241, 5.052], [0.002, -10.369, 5.052], [-4.569, -7.992, 6.283], [-3.028, -1.864, 6.283], [-1.531, -7.992, 6.282], [0.011, -1.864, 6.282], [-6.062, -10.852, 6.796], [-4.567, -4.724, 6.796], [-3.024, -10.852, 6.796], [-1.529, -4.724, 6.796], [-4.543, -11.844, 7.128], [-3.049, -5.715, 7.13], [-0.011, -5.715, 7.13], [-1.505, -11.843, 7.128], [-3.051, -7.622, 7.402], [-0.013, -7.622, 7.402], [-1.507, -1.494, 7.402], [-4.546, -1.495, 7.403], [-0.016, -9.51, 8.158], [-3.055, -9.511, 8.159], [-1.502, -3.382, 8.159], [-4.54, -3.383, 8.16], [-1.515, -7.498, 8.873], [-4.554, -7.499, 8.872], [-3.039, -1.371, 8.873], [-0.002, -1.37, 8.874], [-1.57, -9.361, 9.467], [-6.022, -3.232, 9.469], [-2.984, -3.233, 9.469], [-4.609, -9.361, 9.468], [-1.588, -11.222, 9.756], [-6.008, -5.094, 9.756], [-2.971, -5.094, 9.757], [-4.626, -11.222, 9.756], [-1.437, -6.074, 10.077], [-4.476, -6.075, 10.076], [-3.122, -12.202, 10.078], [-0.084, -12.202, 10.078], [-1.17, -3.079, 10.94], [-4.209, -3.08, 10.94], [-3.389, -9.212, 10.943], [-0.351, -9.211, 10.943], [-2.047, -6.728, 11.621], [-5.085, -6.728, 11.621], [-2.513, -0.598, 11.623], [-5.552, -0.597, 11.623], [-3.946, -3.219, 12.551], [-0.907, -3.219, 12.551], [-3.658, -9.349, 12.553], [-0.619, -9.348, 12.553], [-2.202, -6.418, 13.192], [-5.24, -6.418, 13.192], [-5.39, -0.289, 13.193], [-2.352, -0.289, 13.193], [-3.771, -4.906, 14.221], [-0.733, -4.905, 14.221], [-0.787, -11.033, 14.224], [-3.825, -11.033, 14.224], [-2.228, -8.594, 14.233], [-5.266, -8.594, 14.233], [-5.372, -2.466, 14.233], [-2.334, -2.466, 14.233], [-0.803, -0.945, 15.323], [-3.841, -0.945, 15.323], [-0.716, -7.072, 15.322], [-3.754, -7.072, 15.322], [-5.308, -4.056, 16.11], [-5.324, -10.184, 16.111], [-2.269, -4.056, 16.11], [-2.286, -10.184, 16.111], [-5.303, -7.999, 17.119], [-5.33, -1.872, 17.12], [-2.265, -7.999, 17.119], [-2.292, -1.872, 17.12], [-3.787, -5.541, 17.166], [-3.808, -11.669, 17.168], [-0.749, -5.541, 17.166], [-0.769, -11.669, 17.168], [-3.788, -9.488, 18.192], [-3.803, -3.361, 18.192], [-0.75, -9.488, 18.192], [-0.764, -3.361, 18.192], [-5.313, -6.425, 18.984], [-5.316, -0.297, 18.984], [-2.275, -6.425, 18.984], [-2.278, -0.297, 18.984], [-5.315, -8.6, 20.008], [-5.318, -2.472, 20.008], [-2.277, -8.6, 20.008], [-2.28, -2.472, 20.008], [-3.799, -4.929, 20.055], [-3.795, -11.057, 20.056], [-0.761, -4.929, 20.055], [-0.757, -11.057, 20.056], [-3.798, -7.103, 21.079], [-3.795, -0.975, 21.08], [-0.76, -7.103, 21.079], [-0.756, -0.975, 21.08], [-5.32, -4.043, 21.87], [-5.306, -10.17, 21.87], [-2.282, -4.043, 21.87], [-2.267, -10.17, 21.87], [-5.326, -7.99, 22.894], [-5.305, -1.862, 22.894], [-2.288, -7.99, 22.894], [-2.266, -1.862, 22.894], [-3.809, -5.533, 22.944], [-3.782, -11.66, 22.945], [-0.771, -5.533, 22.944], [-0.743, -11.66, 22.945], [-3.804, -9.476, 23.95], [-3.786, -3.348, 23.949], [-0.766, -9.476, 23.95], [-0.748, -3.348, 23.949]]}, "structure_relaxed_in_r2scan": {"lattice_angstrom": [[-6.077, 0.0, 0.0], [0.0, -12.256, 0.0], [1.51, -4.684, 39.927]], "species": ["Si", "Si", "Si", "Si", "Ir", "Ir", "Ir", "Ir", "Ir", "Ir", "Ir", "Ir", "Si", "Si", "Si", "Si", "Si", "Si", "Si", "Si", "O", "O", "O", "O", "O", "O", "O", "O", "Ga", "Ga", "Ga", "Ga", "O", "O", "O", "O", "Ga", "Ga", "Ga", "Ga", "O", "O", "O", "O", "O", "O", "O", "O", "Ga", "Ga", "Ga", "Ga", "O", "O", "O", "O", "Ga", "Ga", "Ga", "Ga", "O", "O", "O", "O", "O", "O", "O", "O", "Ga", "Ga", "Ga", "Ga", "O", "O", "O", "O", "Ga", "Ga", "Ga", "Ga", "O", "O", "O", "O", "O", "O", "O", "O", "Ga", "Ga", "Ga", "Ga", "O", "O", "O", "O", "Ga", "Ga", "Ga", "Ga", "O", "O", "O", "O", "O", "O", "O", "O", "Ga", "Ga", "Ga", "Ga", "O", "O", "O", "O", "Ga", "Ga", "Ga", "Ga", "O", "O", "O", "O", "O", "O", "O", "O", "Ga", "Ga", "Ga", "Ga", "O", "O", "O", "O", "Ga", "Ga", "Ga", "Ga", "O", "O", "O", "O", "O", "O", "O", "O", "Ga", "Ga", "Ga", "Ga", "O", "O", "O", "O", "Ga", "Ga", "Ga", "Ga", "O", "O", "O", "O", "O", "O", "O", "O", "Ga", "Ga", "Ga", "Ga", "O", "O", "O", "O", "Ga", "Ga", "Ga", "Ga", "O", "O", "O", "O", "O", "O", "O", "O", "Si", "Si", "Si", "Si", "Si", "Si", "Si", "Si", "Ir", "Ir", "Ir", "Ir", "Ir", "Ir", "Ir", "Ir", "Si", "Si", "Si", "Si", "Si", "Si", "Si", "Si", "Ir", "Ir", "Ir", "Ir", "Ir", "Ir", "Ir", "Ir", "Si", "Si", "Si", "Si", "Si", "Si", "Si", "Si", "Ir", "Ir", "Ir", "Ir", "Ir", "Ir", "Ir", "Ir", "Si", "Si", "Si", "Si", "Si", "Si", "Si", "Si", "Ir", "Ir", "Ir", "Ir", "Ir", "Ir", "Ir", "Ir", "Si", "Si", "Si", "Si"], "cartesian_positions_angstrom": [[-0.697, -7.909, -15.243], [-3.736, -7.909, -15.243], [-3.84, -1.781, -15.243], [-0.802, -1.781, -15.243], [-2.197, -6.414, -14.162], [-5.235, -6.414, -14.162], [-5.379, -0.287, -14.163], [-2.341, -0.287, -14.163], [-0.768, -3.913, -14.162], [-3.77, -10.042, -14.166], [-3.807, -3.913, -14.162], [-0.731, -10.042, -14.166], [-2.316, -2.44, -13.128], [-5.354, -2.44, -13.128], [-5.26, -8.57, -13.13], [-2.221, -8.57, -13.13], [-3.644, -5.642, -12.525], [-3.933, -11.768, -12.527], [-0.606, -5.642, -12.525], [-0.894, -11.768, -12.527], [-2.34, -2.171, -11.518], [-5.378, -2.171, -11.518], [-5.235, -8.3, -11.521], [-2.197, -8.3, -11.521], [-3.38, -5.788, -10.89], [-0.342, -5.789, -10.891], [-4.203, -11.914, -10.894], [-1.165, -11.914, -10.894], [-4.387, -8.971, -10.103], [-1.349, -8.972, -10.103], [-3.206, -2.843, -10.109], [-0.167, -2.843, -10.109], [-5.939, -9.938, -9.666], [-4.69, -3.811, -9.668], [-1.652, -3.811, -9.668], [-2.901, -9.938, -9.666], [-4.683, -5.683, -9.498], [-1.645, -5.683, -9.498], [-2.911, -11.811, -9.495], [-5.95, -11.811, -9.495], [-4.546, -7.545, -8.858], [-1.508, -7.545, -8.858], [-3.048, -1.418, -8.86], [-0.009, -1.418, -8.86], [-3.076, -5.539, -8.129], [-1.479, -11.667, -8.129], [-0.038, -5.539, -8.128], [-4.517, -11.667, -8.129], [-0.025, -7.411, -7.416], [-3.063, -7.411, -7.415], [-1.493, -1.285, -7.416], [-4.531, -1.285, -7.416], [-1.498, -3.184, -7.059], [-4.536, -3.184, -7.059], [-3.058, -9.311, -7.059], [-0.02, -9.311, -7.059], [-4.577, -10.317, -6.807], [-1.539, -10.317, -6.807], [-3.017, -4.19, -6.808], [-6.056, -4.19, -6.808], [-4.58, -7.045, -6.266], [-3.015, -0.918, -6.267], [-1.541, -7.045, -6.266], [0.023, -0.917, -6.267], [-4.561, -10.776, -5.03], [-3.035, -4.647, -5.03], [-1.522, -10.776, -5.03], [0.004, -4.647, -5.03], [-4.557, -7.505, -4.484], [-3.038, -1.377, -4.484], [-1.519, -7.505, -4.484], [0.0, -1.377, -4.484], [-4.557, -2.371, -4.196], [-3.038, -8.498, -4.196], [-1.519, -2.371, -4.196], [0.0, -8.498, -4.196], [-4.557, -4.28, -3.866], [-3.038, -10.408, -3.866], [-1.519, -4.28, -3.866], [0.0, -10.408, -3.866], [-4.557, -6.171, -3.178], [-3.038, -0.043, -3.178], [-1.519, -6.171, -3.178], [0.0, -0.043, -3.178], [-4.557, -10.242, -2.462], [-3.038, -4.115, -2.462], [-1.519, -10.242, -2.462], [0.0, -4.115, -2.462], [-4.557, -12.133, -1.775], [-3.038, -6.005, -1.775], [-1.519, -12.133, -1.775], [0.0, -6.005, -1.775], [-4.557, -1.787, -1.445], [-3.038, -7.915, -1.445], [-1.519, -1.787, -1.445], [0.0, -7.915, -1.445], [-4.557, -8.908, -1.156], [-3.038, -2.78, -1.156], [-1.519, -8.908, -1.156], [0.0, -2.78, -1.156], [-4.557, -5.652, -0.616], [-3.038, -11.78, -0.616], [-1.519, -5.652, -0.616], [0.0, -11.78, -0.616], [-4.557, -9.376, 0.616], [-3.038, -3.248, 0.616], [-1.519, -9.376, 0.616], [0.0, -3.248, 0.616], [-4.557, -6.119, 1.156], [-3.038, -12.247, 1.156], [-1.519, -6.119, 1.156], [0.0, -12.247, 1.156], [-4.557, -0.985, 1.445], [-3.038, -7.113, 1.445], [-1.519, -0.985, 1.445], [0.0, -7.113, 1.445], [-4.557, -2.894, 1.775], [-3.038, -9.022, 1.775], [-1.519, -2.894, 1.775], [0.0, -9.022, 1.775], [-4.557, -4.785, 2.462], [-3.038, -10.913, 2.462], [-1.519, -4.785, 2.462], [0.0, -10.913, 2.462], [-4.557, -8.857, 3.178], [-3.038, -2.729, 3.178], [-1.519, -8.857, 3.178], [0.0, -2.729, 3.178], [-4.557, -10.747, 3.866], [-3.038, -4.619, 3.866], [-1.519, -10.747, 3.866], [0.0, -4.619, 3.866], [-4.557, -0.401, 4.196], [-3.038, -6.529, 4.196], [-1.519, -0.401, 4.196], [0.0, -6.529, 4.196], [-4.557, -7.522, 4.484], [-3.038, -1.394, 4.484], [-1.519, -7.522, 4.484], [0.0, -1.394, 4.484], [-4.561, -4.252, 5.032], [-3.035, -10.38, 5.032], [-1.522, -4.252, 5.032], [0.003, -10.38, 5.032], [-4.578, -7.978, 6.27], [-3.016, -1.851, 6.27], [-1.54, -7.978, 6.27], [0.022, -1.85, 6.27], [-6.056, -10.834, 6.811], [-4.576, -4.707, 6.811], [-3.018, -10.834, 6.811], [-1.538, -4.707, 6.811], [-4.537, -11.841, 7.064], [-3.058, -5.713, 7.063], [-0.019, -5.713, 7.063], [-1.499, -11.841, 7.063], [-3.062, -7.612, 7.421], [-0.024, -7.613, 7.421], [-1.494, -1.485, 7.421], [-4.532, -1.485, 7.42], [-0.036, -9.486, 8.137], [-3.074, -9.485, 8.136], [-1.482, -3.358, 8.137], [-4.519, -3.358, 8.136], [-1.509, -7.479, 8.868], [-4.547, -7.479, 8.868], [-3.046, -1.351, 8.867], [-0.008, -1.351, 8.867], [-1.639, -9.342, 9.506], [-5.954, -3.214, 9.506], [-2.917, -3.213, 9.506], [-4.677, -9.341, 9.506], [-1.645, -11.214, 9.678], [-5.948, -5.085, 9.678], [-2.909, -5.085, 9.677], [-4.684, -11.213, 9.677], [-1.358, -6.053, 10.114], [-4.396, -6.052, 10.114], [-3.197, -12.18, 10.112], [-0.158, -12.18, 10.112], [-1.169, -3.107, 10.909], [-4.208, -3.106, 10.91], [-3.387, -9.234, 10.91], [-0.35, -9.236, 10.91], [-2.197, -6.714, 11.542], [-5.236, -6.713, 11.541], [-2.364, -0.586, 11.542], [-5.402, -0.587, 11.543], [-3.942, -3.244, 12.546], [-0.903, -3.244, 12.546], [-3.654, -9.373, 12.546], [-0.616, -9.373, 12.546], [-2.229, -6.44, 13.15], [-5.268, -6.44, 13.15], [-5.368, -0.312, 13.151], [-2.329, -0.312, 13.151], [-3.778, -4.968, 14.189], [-0.739, -4.968, 14.189], [-0.78, -11.096, 14.19], [-3.819, -11.096, 14.19], [-2.208, -8.595, 14.184], [-5.246, -8.595, 14.184], [-5.388, -2.467, 14.184], [-2.35, -2.467, 14.184], [-0.812, -0.972, 15.269], [-3.85, -0.972, 15.269], [-0.708, -7.1, 15.269], [-3.746, -7.1, 15.269], [-5.315, -4.075, 16.055], [-5.319, -10.203, 16.056], [-2.276, -4.075, 16.055], [-2.281, -10.203, 16.056], [-5.3, -8.015, 17.061], [-5.334, -1.887, 17.061], [-2.262, -8.015, 17.061], [-2.296, -1.887, 17.061], [-3.79, -5.548, 17.127], [-3.805, -11.676, 17.128], [-0.752, -5.548, 17.127], [-0.767, -11.676, 17.128], [-3.787, -9.496, 18.149], [-3.808, -3.368, 18.149], [-0.749, -9.496, 18.149], [-0.77, -3.368, 18.149], [-5.317, -6.432, 18.928], [-5.317, -0.304, 18.928], [-2.278, -6.432, 18.928], [-2.278, -0.304, 18.928], [-5.313, -8.613, 19.945], [-5.32, -2.485, 19.944], [-2.275, -8.613, 19.945], [-2.282, -2.485, 19.944], [-3.801, -4.943, 20.012], [-3.794, -11.071, 20.012], [-0.763, -4.943, 20.012], [-0.756, -11.071, 20.012], [-3.797, -7.125, 21.028], [-3.798, -0.997, 21.027], [-0.759, -7.125, 21.028], [-0.76, -0.997, 21.027], [-5.327, -4.063, 21.806], [-5.306, -10.191, 21.807], [-2.289, -4.063, 21.806], [-2.268, -10.191, 21.807], [-5.324, -8.012, 22.828], [-5.31, -1.884, 22.827], [-2.285, -8.012, 22.828], [-2.272, -1.884, 22.827], [-3.815, -5.545, 22.893], [-3.78, -11.672, 22.893], [-0.776, -5.545, 22.893], [-0.742, -11.672, 22.893], [-3.799, -9.486, 23.9], [-3.796, -3.358, 23.898], [-0.761, -9.486, 23.9], [-0.757, -3.358, 23.898]]}}, {"contact_face": "(110)", "contact_strains_percent": [-2.2, -5.5], "area_angstrom2": 74.5, "formula": "Ga64Ir31O99Si36", "electron_barrier_eV": 0.26, "hole_barrier_eV": 3.93, "interface_energy_J_per_m2": 0.69, "rough_electron_barriers_at_the_semiconductors_upper_and_lower_faces_from_the_field_in_its_middle_eV": [0.34, 0.17], "k_mesh": [4, 2, 1], "largest_force_eV_per_angstrom": 0.114, "relaxation_settled": true, "thickest_mixed_layer_angstrom": 0.0, "contact_atoms": 67, "contact_atoms_over_3.6_angstrom_from_the_semiconductors": 41, "structure_from_the_learned_potential": {"lattice_angstrom": [[-6.077, 0.0, 0.0], [0.0, -12.256, 0.0], [1.515, 5.254, 36.349]], "species": ["Si", "Si", "Ir", "Ir", "Ir", "Si", "Si", "Si", "Si", "Ir", "Ir", "Ir", "Ir", "Si", "Si", "Si", "Si", "O", "O", "O", "O", "Ga", "Ga", "Ga", "Ga", "O", "O", "O", "O", "Ga", "Ga", "Ga", "Ga", "O", "O", "O", "O", "O", "O", "O", "O", "Ga", "Ga", "Ga", "Ga", "O", "O", "O", "O", "Ga", "Ga", "Ga", "Ga", "O", "O", "O", "O", "O", "O", "O", "O", "Ga", "Ga", "Ga", "Ga", "O", "O", "O", "O", "Ga", "Ga", "Ga", "Ga", "O", "O", "O", "O", "O", "O", "O", "O", "Ga", "Ga", "Ga", "Ga", "O", "O", "O", "O", "Ga", "Ga", "Ga", "Ga", "O", "O", "O", "O", "O", "O", "O", "O", "Ga", "Ga", "Ga", "Ga", "O", "O", "O", "O", "Ga", "Ga", "Ga", "Ga", "O", "O", "O", "O", "O", "O", "O", "O", "Ga", "Ga", "Ga", "Ga", "O", "O", "O", "O", "Ga", "Ga", "Ga", "Ga", "O", "O", "O", "O", "O", "O", "O", "O", "Ga", "Ga", "Ga", "Ga", "O", "O", "O", "O", "Ga", "Ga", "Ga", "Ga", "O", "O", "O", "O", "O", "O", "O", "O", "Ga", "Ga", "Ga", "Ga", "O", "O", "O", "Ga", "O", "Ga", "Ga", "O", "Ga", "O", "O", "O", "O", "O", "O", "Si", "Si", "Si", "Si", "Ir", "Ir", "Ir", "Si", "Ir", "Si", "Si", "Si", "Ir", "Ir", "Ir", "Ir", "Si", "Si", "Si", "Si", "Ir", "Ir", "Ir", "Ir", "Si", "Si", "Si", "Si", "Ir", "Ir", "Ir", "Ir", "Si", "Si", "Si", "Si", "Ir", "Ir", "Ir", "Ir", "Si", "Si", "Si", "Si", "Ir", "Ir", "Ir", "Ir", "Si", "Si"], "cartesian_positions_angstrom": [[-2.408, -0.337, -14.702], [-2.389, -6.546, -14.82], [-3.11, -8.865, -14.37], [-0.156, -5.85, -14.134], [-0.222, -11.869, -14.112], [-1.089, -3.712, -13.779], [-0.92, -9.616, -13.751], [-4.432, -10.494, -13.344], [-4.695, -4.197, -13.299], [-2.654, -5.113, -12.914], [-2.837, -2.068, -12.916], [-5.761, -2.073, -12.843], [-5.262, -8.309, -12.766], [-3.216, -7.322, -12.484], [-1.334, -0.444, -12.212], [-4.32, -0.266, -12.21], [-0.646, -6.723, -11.925], [-1.995, -7.667, -11.307], [-1.495, -12.01, -10.735], [-4.534, -12.109, -10.62], [-0.158, -5.934, -10.559], [-2.98, -2.744, -10.468], [-4.701, -8.86, -10.44], [-5.981, -2.737, -10.441], [-1.617, -8.932, -9.929], [-3.156, -9.887, -9.936], [-4.474, -3.831, -9.952], [-1.471, -3.713, -9.91], [-0.071, -9.886, -9.783], [-3.044, -11.766, -9.444], [-6.069, -11.784, -9.445], [-4.646, -5.607, -9.4], [-1.433, -5.448, -9.224], [-4.488, -7.491, -8.992], [-3.013, -1.444, -8.951], [-6.063, -1.446, -8.925], [-1.505, -7.508, -8.726], [-3.037, -5.47, -8.186], [-1.53, -11.627, -8.137], [-4.56, -11.634, -8.099], [-6.029, -5.472, -8.012], [-1.523, -1.33, -7.508], [-4.552, -1.298, -7.483], [-3.042, -7.432, -7.44], [-0.025, -7.424, -7.36], [-3.022, -9.336, -7.163], [-4.542, -3.196, -7.185], [-1.516, -3.231, -7.185], [-6.08, -9.319, -7.1], [-4.551, -10.298, -6.791], [-1.514, -10.33, -6.775], [-3.042, -4.144, -6.784], [-6.055, -4.086, -6.723], [-4.548, -7.072, -6.302], [-3.029, -0.975, -6.312], [-1.545, -7.008, -6.25], [-0.01, -0.991, -6.313], [-4.555, -10.777, -5.041], [-3.043, -4.656, -5.049], [-1.52, -10.794, -5.031], [0.004, -4.659, -5.021], [-4.557, -7.505, -4.484], [-3.038, -1.377, -4.484], [-1.519, -7.505, -4.484], [0.0, -1.377, -4.484], [-4.557, -2.371, -4.196], [-3.038, -8.498, -4.196], [-1.519, -2.371, -4.196], [0.0, -8.498, -4.196], [-4.557, -4.28, -3.866], [-3.038, -10.408, -3.866], [-1.519, -4.28, -3.866], [0.0, -10.408, -3.866], [-4.557, -6.171, -3.178], [-3.038, -0.043, -3.178], [-1.519, -6.171, -3.178], [0.0, -0.043, -3.178], [-4.557, -10.242, -2.462], [-3.038, -4.115, -2.462], [-1.519, -10.242, -2.462], [0.0, -4.115, -2.462], [-4.557, -12.133, -1.775], [-3.038, -6.005, -1.775], [-1.519, -12.133, -1.775], [0.0, -6.005, -1.775], [-4.557, -1.787, -1.445], [-3.038, -7.915, -1.445], [-1.519, -1.787, -1.445], [0.0, -7.915, -1.445], [-4.557, -8.908, -1.156], [-3.038, -2.78, -1.156], [-1.519, -8.908, -1.156], [0.0, -2.78, -1.156], [-4.557, -5.652, -0.616], [-3.038, -11.78, -0.616], [-1.519, -5.652, -0.616], [0.0, -11.78, -0.616], [-4.557, -9.376, 0.616], [-3.038, -3.248, 0.616], [-1.519, -9.376, 0.616], [0.0, -3.248, 0.616], [-4.557, -6.119, 1.156], [-3.038, -12.247, 1.156], [-1.519, -6.119, 1.156], [0.0, -12.247, 1.156], [-4.557, -0.985, 1.445], [-3.038, -7.113, 1.445], [-1.519, -0.985, 1.445], [0.0, -7.113, 1.445], [-4.557, -2.894, 1.775], [-3.038, -9.022, 1.775], [-1.519, -2.894, 1.775], [0.0, -9.022, 1.775], [-4.557, -4.785, 2.462], [-3.038, -10.913, 2.462], [-1.519, -4.785, 2.462], [0.0, -10.913, 2.462], [-4.557, -8.857, 3.178], [-3.038, -2.729, 3.178], [-1.519, -8.857, 3.178], [0.0, -2.729, 3.178], [-4.557, -10.747, 3.866], [-3.038, -4.619, 3.866], [-1.519, -10.747, 3.866], [0.0, -4.619, 3.866], [-4.557, -0.401, 4.196], [-3.038, -6.529, 4.196], [-1.519, -0.401, 4.196], [0.0, -6.529, 4.196], [-4.557, -7.522, 4.484], [-3.038, -1.394, 4.484], [-1.519, -7.522, 4.484], [0.0, -1.394, 4.484], [-4.556, -4.25, 5.042], [-3.038, -10.38, 5.056], [-1.517, -4.248, 5.041], [-0.001, -10.366, 5.024], [-4.541, -7.981, 6.273], [-3.051, -1.827, 6.3], [-1.516, -7.982, 6.271], [-0.009, -1.84, 6.284], [-0.004, -10.855, 6.76], [-4.555, -4.707, 6.795], [-1.508, -4.703, 6.794], [-3.037, -10.874, 6.805], [-4.568, -11.81, 7.168], [-1.514, -11.816, 7.17], [-6.071, -5.697, 7.168], [-3.029, -5.672, 7.176], [-3.022, -7.586, 7.4], [-6.064, -7.626, 7.399], [-1.543, -1.465, 7.445], [-4.564, -1.461, 7.453], [-6.063, -9.538, 8.088], [-1.551, -3.398, 8.149], [-4.577, -3.406, 8.152], [-3.007, -9.538, 8.168], [-0.032, -1.324, 8.802], [-1.519, -7.468, 8.802], [-4.485, -7.454, 8.808], [-3.08, -1.273, 8.937], [-4.476, -9.415, 9.412], [-0.072, -3.222, 9.474], [-1.486, -9.398, 9.48], [-3.111, -3.164, 9.503], [-0.018, -5.106, 9.966], [-4.552, -11.244, 9.986], [-1.561, -11.246, 10.02], [-0.027, -12.214, 10.064], [-3.037, -5.108, 10.067], [-4.559, -6.104, 10.085], [-1.525, -6.125, 10.078], [-5.932, -8.92, 10.476], [-3.081, -0.028, 10.558], [-4.659, -2.856, 10.668], [-1.638, -2.852, 10.677], [-2.847, -8.997, 10.88], [-0.17, -1.029, 11.614], [-1.206, -7.161, 11.644], [-4.683, -6.984, 11.734], [-5.87, -8.112, 11.904], [-1.519, -2.026, 12.139], [-4.963, -2.12, 12.15], [-2.283, -8.4, 12.344], [-3.299, -0.714, 12.974], [-0.313, -9.696, 13.445], [-0.303, -3.566, 13.449], [-4.266, -10.778, 13.476], [-3.545, -6.736, 13.584], [-4.276, -4.464, 13.85], [-1.804, -11.468, 14.115], [-1.869, -5.277, 14.148], [-2.809, -9.25, 14.58], [-2.653, -3.057, 14.772], [-5.66, -12.101, 14.857], [-5.819, -5.97, 14.938], [-0.402, -2.077, 15.179], [-0.528, -8.252, 15.222], [-4.113, -1.382, 15.646], [-4.234, -7.533, 15.75], [-1.928, -0.554, 16.144], [-2.074, -6.708, 16.136], [-4.982, -9.685, 16.241], [-4.946, -3.554, 16.241], [-2.737, -10.575, 16.558], [-2.758, -4.442, 16.714], [-0.355, -11.376, 17.174], [-0.37, -5.294, 17.159], [-4.175, 0.064, 17.619], [-4.206, -6.076, 17.739], [-1.216, -9.164, 17.665], [-1.123, -3.035, 17.641], [-5.007, -8.361, 18.22], [-4.95, -2.177, 18.18], [-2.55, -1.322, 18.606], [-2.604, -7.506, 18.666], [-0.324, -0.502, 19.122], [-0.373, -6.699, 19.134], [-3.403, -9.693, 19.309], [-3.311, -3.575, 19.173], [-1.127, -10.471, 19.658], [-1.094, -4.412, 19.62], [-4.807, -11.416, 20.185], [-4.798, -5.284, 20.149], [-2.568, 0.085, 20.614], [-2.556, -6.1, 20.648], [-5.671, -9.151, 20.874], [-5.514, -2.99, 20.571], [-3.318, -8.379, 21.249], [-3.298, -2.182, 21.122]]}, "structure_relaxed_in_r2scan": {"lattice_angstrom": [[-6.077, 0.0, 0.0], [0.0, -12.256, 0.0], [1.475, 5.209, 36.34]], "species": ["Si", "Si", "Ir", "Ir", "Ir", "Si", "Si", "Si", "Si", "Ir", "Ir", "Ir", "Ir", "Si", "Si", "Si", "Si", "O", "O", "O", "O", "Ga", "Ga", "Ga", "Ga", "O", "O", "O", "O", "Ga", "Ga", "Ga", "Ga", "O", "O", "O", "O", "O", "O", "O", "O", "Ga", "Ga", "Ga", "Ga", "O", "O", "O", "O", "Ga", "Ga", "Ga", "Ga", "O", "O", "O", "O", "O", "O", "O", "O", "Ga", "Ga", "Ga", "Ga", "O", "O", "O", "O", "Ga", "Ga", "Ga", "Ga", "O", "O", "O", "O", "O", "O", "O", "O", "Ga", "Ga", "Ga", "Ga", "O", "O", "O", "O", "Ga", "Ga", "Ga", "Ga", "O", "O", "O", "O", "O", "O", "O", "O", "Ga", "Ga", "Ga", "Ga", "O", "O", "O", "O", "Ga", "Ga", "Ga", "Ga", "O", "O", "O", "O", "O", "O", "O", "O", "Ga", "Ga", "Ga", "Ga", "O", "O", "O", "O", "Ga", "Ga", "Ga", "Ga", "O", "O", "O", "O", "O", "O", "O", "O", "Ga", "Ga", "Ga", "Ga", "O", "O", "O", "O", "Ga", "Ga", "Ga", "Ga", "O", "O", "O", "O", "O", "O", "O", "O", "Ga", "Ga", "Ga", "Ga", "O", "O", "O", "Ga", "O", "Ga", "Ga", "O", "Ga", "O", "O", "O", "O", "O", "O", "Si", "Si", "Si", "Si", "Ir", "Ir", "Ir", "Si", "Ir", "Si", "Si", "Si", "Ir", "Ir", "Ir", "Ir", "Si", "Si", "Si", "Si", "Ir", "Ir", "Ir", "Ir", "Si", "Si", "Si", "Si", "Ir", "Ir", "Ir", "Ir", "Si", "Si", "Si", "Si", "Ir", "Ir", "Ir", "Ir", "Si", "Si", "Si", "Si", "Ir", "Ir", "Ir", "Ir", "Si", "Si"], "cartesian_positions_angstrom": [[-2.434, -0.32, -14.724], [-2.441, -6.559, -14.759], [-3.175, -8.876, -14.404], [-0.22, -5.847, -14.096], [-0.296, -11.811, -14.107], [-1.126, -3.681, -13.732], [-0.961, -9.572, -13.742], [-4.464, -10.524, -13.341], [-4.77, -4.206, -13.24], [-2.718, -5.064, -12.874], [-2.808, -2.071, -12.831], [-5.761, -2.047, -12.814], [-5.277, -8.358, -12.683], [-3.29, -7.272, -12.45], [-1.356, -0.415, -12.217], [-4.306, -0.275, -12.188], [-0.602, -6.714, -11.927], [-2.013, -7.586, -11.303], [-1.481, -12.009, -10.706], [-4.512, -12.102, -10.588], [-0.153, -5.906, -10.544], [-2.997, -2.778, -10.454], [-4.67, -8.899, -10.414], [-6.001, -2.745, -10.437], [-1.558, -8.914, -10.023], [-3.103, -9.866, -9.882], [-4.498, -3.809, -9.865], [-1.477, -3.701, -9.836], [-0.047, -9.89, -9.699], [-3.018, -11.757, -9.44], [-6.056, -11.787, -9.445], [-4.66, -5.604, -9.399], [-1.449, -5.466, -9.242], [-4.518, -7.488, -8.914], [-3.015, -1.436, -8.889], [-6.06, -1.439, -8.878], [-1.499, -7.517, -8.728], [-3.034, -5.473, -8.158], [-1.523, -11.628, -8.101], [-4.547, -11.628, -8.076], [-6.048, -5.466, -7.996], [-1.519, -1.315, -7.502], [-4.542, -1.29, -7.49], [-3.041, -7.431, -7.45], [-0.008, -7.421, -7.386], [-3.026, -9.321, -7.09], [-4.541, -3.18, -7.094], [-1.519, -3.204, -7.089], [-6.071, -9.303, -7.025], [-4.55, -10.301, -6.788], [-1.51, -10.316, -6.782], [-3.039, -4.15, -6.787], [-6.059, -4.094, -6.727], [-4.544, -7.054, -6.274], [-3.028, -0.954, -6.279], [-1.537, -7.015, -6.241], [-0.002, -0.969, -6.284], [-4.554, -10.767, -5.015], [-3.042, -4.644, -5.026], [-1.519, -10.774, -5.014], [0.004, -4.646, -4.999], [-4.557, -7.505, -4.484], [-3.038, -1.377, -4.484], [-1.519, -7.505, -4.484], [0.0, -1.377, -4.484], [-4.557, -2.371, -4.196], [-3.038, -8.498, -4.196], [-1.519, -2.371, -4.196], [0.0, -8.498, -4.196], [-4.557, -4.28, -3.866], [-3.038, -10.408, -3.866], [-1.519, -4.28, -3.866], [0.0, -10.408, -3.866], [-4.557, -6.171, -3.178], [-3.038, -0.043, -3.178], [-1.519, -6.171, -3.178], [0.0, -0.043, -3.178], [-4.557, -10.242, -2.462], [-3.038, -4.115, -2.462], [-1.519, -10.242, -2.462], [0.0, -4.115, -2.462], [-4.557, -12.133, -1.775], [-3.038, -6.005, -1.775], [-1.519, -12.133, -1.775], [0.0, -6.005, -1.775], [-4.557, -1.787, -1.445], [-3.038, -7.915, -1.445], [-1.519, -1.787, -1.445], [0.0, -7.915, -1.445], [-4.557, -8.908, -1.156], [-3.038, -2.78, -1.156], [-1.519, -8.908, -1.156], [0.0, -2.78, -1.156], [-4.557, -5.652, -0.616], [-3.038, -11.78, -0.616], [-1.519, -5.652, -0.616], [0.0, -11.78, -0.616], [-4.557, -9.376, 0.616], [-3.038, -3.248, 0.616], [-1.519, -9.376, 0.616], [0.0, -3.248, 0.616], [-4.557, -6.119, 1.156], [-3.038, -12.247, 1.156], [-1.519, -6.119, 1.156], [0.0, -12.247, 1.156], [-4.557, -0.985, 1.445], [-3.038, -7.113, 1.445], [-1.519, -0.985, 1.445], [0.0, -7.113, 1.445], [-4.557, -2.894, 1.775], [-3.038, -9.022, 1.775], [-1.519, -2.894, 1.775], [0.0, -9.022, 1.775], [-4.557, -4.785, 2.462], [-3.038, -10.913, 2.462], [-1.519, -4.785, 2.462], [0.0, -10.913, 2.462], [-4.557, -8.857, 3.178], [-3.038, -2.729, 3.178], [-1.519, -8.857, 3.178], [0.0, -2.729, 3.178], [-4.557, -10.747, 3.866], [-3.038, -4.619, 3.866], [-1.519, -10.747, 3.866], [0.0, -4.619, 3.866], [-4.557, -0.401, 4.196], [-3.038, -6.529, 4.196], [-1.519, -0.401, 4.196], [0.0, -6.529, 4.196], [-4.557, -7.522, 4.484], [-3.038, -1.394, 4.484], [-1.519, -7.522, 4.484], [0.0, -1.394, 4.484], [-4.556, -4.264, 5.019], [-3.038, -10.39, 5.033], [-1.516, -4.263, 5.018], [-0.0, -10.378, 5.003], [-4.53, -7.986, 6.253], [-3.05, -1.842, 6.268], [-1.508, -7.986, 6.25], [-0.011, -1.84, 6.265], [-0.004, -10.849, 6.767], [-4.548, -4.707, 6.795], [-1.498, -4.704, 6.795], [-3.041, -10.86, 6.814], [-4.566, -11.82, 7.094], [-1.518, -11.821, 7.099], [-6.062, -5.712, 7.096], [-3.022, -5.682, 7.106], [-3.01, -7.592, 7.407], [-6.05, -7.636, 7.41], [-1.554, -1.464, 7.46], [-4.558, -1.465, 7.458], [-6.055, -9.524, 8.063], [-1.538, -3.397, 8.119], [-4.576, -3.405, 8.123], [-2.996, -9.525, 8.15], [-0.022, -1.312, 8.78], [-1.509, -7.45, 8.774], [-4.472, -7.433, 8.782], [-3.071, -1.284, 8.867], [-4.409, -9.389, 9.483], [-0.082, -3.215, 9.482], [-1.442, -9.389, 9.476], [-3.118, -3.153, 9.508], [-0.024, -5.11, 9.901], [-4.531, -11.238, 9.929], [-1.53, -11.242, 9.955], [0.002, -12.213, 10.084], [-3.038, -5.108, 10.011], [-4.564, -6.09, 10.088], [-1.527, -6.122, 10.091], [-5.912, -8.885, 10.449], [-3.053, 0.032, 10.598], [-4.661, -2.877, 10.644], [-1.637, -2.854, 10.646], [-2.84, -9.001, 10.842], [-0.159, -1.043, 11.593], [-1.216, -7.155, 11.621], [-4.68, -6.962, 11.721], [-5.872, -8.098, 11.914], [-1.538, -2.042, 12.144], [-4.949, -2.145, 12.153], [-2.268, -8.457, 12.37], [-3.308, -0.694, 12.92], [-0.346, -9.692, 13.398], [-0.288, -3.561, 13.438], [-4.277, -10.742, 13.503], [-3.518, -6.739, 13.602], [-4.278, -4.454, 13.923], [-1.872, -11.448, 14.149], [-1.842, -5.282, 14.21], [-2.796, -9.25, 14.621], [-2.64, -3.047, 14.783], [-5.715, -12.23, 14.621], [-5.787, -5.973, 15.008], [-0.37, -2.176, 15.252], [-0.508, -8.277, 15.193], [-4.142, -1.338, 15.708], [-4.22, -7.607, 15.763], [-1.907, -0.589, 16.148], [-2.054, -6.745, 16.171], [-4.994, -9.791, 16.211], [-4.895, -3.564, 16.342], [-2.73, -10.626, 16.576], [-2.724, -4.461, 16.722], [-0.343, -11.42, 17.175], [-0.379, -5.275, 17.187], [-4.124, 0.087, 17.753], [-4.242, -6.131, 17.673], [-1.233, -9.191, 17.641], [-1.114, -3.048, 17.706], [-5.039, -8.42, 18.19], [-4.949, -2.154, 18.232], [-2.544, -1.402, 18.647], [-2.666, -7.562, 18.664], [-0.348, -0.503, 19.149], [-0.445, -6.751, 19.078], [-3.435, -9.732, 19.329], [-3.352, -3.638, 19.203], [-1.169, -10.492, 19.632], [-1.151, -4.487, 19.633], [-4.864, -11.417, 20.226], [-4.896, -5.317, 20.144], [-2.628, 0.043, 20.626], [-2.643, -6.137, 20.644], [-5.734, -9.182, 20.905], [-5.604, -3.008, 20.557], [-3.413, -8.379, 21.224], [-3.422, -2.224, 21.149]]}}, {"contact_face": "(110)", "contact_strains_percent": [-3.0, -4.7], "area_angstrom2": 74.5, "formula": "Ga64Ir32O96Si40", "electron_barrier_eV": 0.59, "hole_barrier_eV": 3.6, "interface_energy_J_per_m2": 1.41, "k_mesh": [4, 2, 1], "largest_force_eV_per_angstrom": 0.116, "relaxation_settled": true, "thickest_mixed_layer_angstrom": 0.0, "contact_atoms": 72, "contact_atoms_over_3.6_angstrom_from_the_semiconductors": 50, "structure_from_the_learned_potential": {"lattice_angstrom": [[-6.077, 0.0, 0.0], [0.0, -12.256, 0.0], [-1.804, 0.686, 36.794]], "species": ["Si", "Si", "Ir", "Ir", "Ir", "Ir", "Si", "Si", "Si", "Si", "Ir", "Ir", "Ir", "Ir", "Si", "Si", "Si", "Si", "Si", "Si", "O", "O", "O", "O", "Ga", "Ga", "Ga", "Ga", "O", "O", "O", "O", "Ga", "Ga", "Ga", "Ga", "O", "O", "O", "O", "O", "O", "O", "O", "Ga", "Ga", "Ga", "Ga", "O", "O", "O", "O", "Ga", "Ga", "Ga", "Ga", "O", "O", "O", "O", "O", "O", "O", "O", "Ga", "Ga", "Ga", "Ga", "O", "O", "O", "O", "Ga", "Ga", "Ga", "Ga", "O", "O", "O", "O", "O", "O", "O", "O", "Ga", "Ga", "Ga", "Ga", "O", "O", "O", "O", "Ga", "Ga", "Ga", "Ga", "O", "O", "O", "O", "O", "O", "O", "O", "Ga", "Ga", "Ga", "Ga", "O", "O", "O", "O", "Ga", "Ga", "Ga", "Ga", "O", "O", "O", "O", "O", "O", "O", "O", "Ga", "Ga", "Ga", "Ga", "O", "O", "O", "O", "Ga", "Ga", "Ga", "Ga", "O", "O", "O", "O", "O", "O", "O", "O", "Ga", "Ga", "Ga", "Ga", "O", "O", "O", "O", "Ga", "Ga", "Ga", "Ga", "O", "O", "O", "O", "O", "O", "O", "O", "Ga", "Ga", "Ga", "Ga", "O", "O", "O", "O", "Ga", "Ga", "Ga", "Ga", "O", "O", "O", "O", "Si", "Si", "Si", "Si", "Si", "Si", "Ir", "Ir", "Ir", "Ir", "Si", "Si", "Si", "Si", "Ir", "Ir", "Ir", "Ir", "Si", "Si", "Si", "Si", "Ir", "Ir", "Ir", "Ir", "Si", "Si", "Si", "Si", "Ir", "Ir", "Ir", "Ir", "Si", "Si", "Si", "Si", "Ir", "Ir", "Ir", "Ir", "Si", "Si", "Si", "Si", "Ir", "Ir", "Ir", "Ir", "Si", "Si"], "cartesian_positions_angstrom": [[-2.477, -8.002, -15.134], [-2.349, -1.88, -15.058], [-4.784, -8.79, -14.685], [-1.609, -11.863, -14.577], [-1.742, -5.733, -14.572], [-4.603, -2.658, -14.536], [-5.628, -6.566, -14.382], [-5.527, -0.41, -14.325], [-0.35, -4.022, -13.686], [-0.294, -10.147, -13.583], [-4.057, -11.082, -13.342], [-4.267, -5.018, -13.298], [-0.788, -1.838, -12.869], [-1.208, -7.97, -12.882], [-3.494, -8.841, -12.683], [-3.117, -2.663, -12.582], [-2.235, -12.287, -12.288], [-2.714, -6.289, -12.207], [-4.732, -0.782, -12.032], [-5.439, -6.759, -11.95], [-1.744, -11.948, -10.751], [-2.865, -5.97, -10.604], [-5.904, -6.011, -10.572], [-4.689, -12.235, -10.577], [-0.151, -2.698, -10.428], [-1.429, -8.826, -10.414], [-4.491, -8.827, -10.249], [-3.136, -2.83, -10.13], [-6.015, -9.883, -9.971], [-2.974, -9.815, -9.86], [-4.712, -3.726, -9.842], [-1.553, -3.78, -9.832], [-0.089, -11.743, -9.446], [-3.116, -11.696, -9.406], [-1.431, -5.642, -9.366], [-4.502, -5.572, -9.335], [-0.114, -1.417, -8.916], [-1.45, -7.572, -8.89], [-3.08, -1.425, -8.863], [-4.497, -7.544, -8.832], [-1.556, -11.608, -8.134], [-4.592, -11.616, -8.106], [-3.013, -5.485, -8.078], [-6.05, -5.502, -8.051], [-1.535, -1.306, -7.461], [-4.579, -1.291, -7.444], [-3.02, -7.456, -7.437], [-6.06, -7.45, -7.43], [0.002, -9.346, -7.139], [-4.553, -3.19, -7.119], [-1.525, -3.193, -7.099], [-3.041, -9.344, -7.106], [-1.52, -10.3, -6.782], [-4.561, -10.302, -6.765], [-6.077, -4.143, -6.767], [-3.038, -4.157, -6.752], [-4.545, -7.078, -6.278], [-3.046, -0.926, -6.287], [-1.512, -7.08, -6.287], [-0.013, -0.934, -6.292], [-4.56, -10.793, -5.021], [-3.04, -4.665, -5.017], [-1.517, -10.788, -5.031], [0.0, -4.652, -5.025], [-4.557, -7.505, -4.484], [-3.038, -1.377, -4.484], [-1.519, -7.505, -4.484], [0.0, -1.377, -4.484], [-4.557, -2.371, -4.196], [-3.038, -8.498, -4.196], [-1.519, -2.371, -4.196], [0.0, -8.498, -4.196], [-4.557, -4.28, -3.866], [-3.038, -10.408, -3.866], [-1.519, -4.28, -3.866], [0.0, -10.408, -3.866], [-4.557, -6.171, -3.178], [-3.038, -0.043, -3.178], [-1.519, -6.171, -3.178], [0.0, -0.043, -3.178], [-4.557, -10.242, -2.462], [-3.038, -4.115, -2.462], [-1.519, -10.242, -2.462], [0.0, -4.115, -2.462], [-4.557, -12.133, -1.775], [-3.038, -6.005, -1.775], [-1.519, -12.133, -1.775], [0.0, -6.005, -1.775], [-4.557, -1.787, -1.445], [-3.038, -7.915, -1.445], [-1.519, -1.787, -1.445], [0.0, -7.915, -1.445], [-4.557, -8.908, -1.156], [-3.038, -2.78, -1.156], [-1.519, -8.908, -1.156], [0.0, -2.78, -1.156], [-4.557, -5.652, -0.616], [-3.038, -11.78, -0.616], [-1.519, -5.652, -0.616], [0.0, -11.78, -0.616], [-4.557, -9.376, 0.616], [-3.038, -3.248, 0.616], [-1.519, -9.376, 0.616], [0.0, -3.248, 0.616], [-4.557, -6.119, 1.156], [-3.038, -12.247, 1.156], [-1.519, -6.119, 1.156], [0.0, -12.247, 1.156], [-4.557, -0.985, 1.445], [-3.038, -7.113, 1.445], [-1.519, -0.985, 1.445], [0.0, -7.113, 1.445], [-4.557, -2.894, 1.775], [-3.038, -9.022, 1.775], [-1.519, -2.894, 1.775], [0.0, -9.022, 1.775], [-4.557, -4.785, 2.462], [-3.038, -10.913, 2.462], [-1.519, -4.785, 2.462], [0.0, -10.913, 2.462], [-4.557, -8.857, 3.178], [-3.038, -2.729, 3.178], [-1.519, -8.857, 3.178], [0.0, -2.729, 3.178], [-4.557, -10.747, 3.866], [-3.038, -4.619, 3.866], [-1.519, -10.747, 3.866], [0.0, -4.619, 3.866], [-4.557, -0.401, 4.196], [-3.038, -6.529, 4.196], [-1.519, -0.401, 4.196], [0.0, -6.529, 4.196], [-4.557, -7.522, 4.484], [-3.038, -1.394, 4.484], [-1.519, -7.522, 4.484], [0.0, -1.394, 4.484], [-4.556, -4.234, 5.018], [-3.036, -10.362, 5.021], [-1.519, -4.246, 5.025], [-0.002, -10.367, 5.032], [-4.55, -7.973, 6.287], [-3.05, -1.822, 6.278], [-1.507, -7.966, 6.293], [-0.007, -1.82, 6.287], [-4.557, -4.743, 6.753], [-1.518, -4.756, 6.767], [-3.034, -10.855, 6.764], [-6.075, -10.857, 6.781], [-4.554, -11.813, 7.104], [0.007, -5.707, 7.097], [-3.041, -5.71, 7.118], [-1.52, -11.81, 7.138], [-1.536, -1.451, 7.43], [-4.576, -1.444, 7.437], [-3.018, -7.609, 7.445], [-6.062, -7.593, 7.46], [-1.548, -3.396, 8.05], [-4.584, -3.415, 8.078], [-3.004, -9.54, 8.102], [-6.041, -9.548, 8.133], [-3.102, -1.356, 8.833], [-4.518, -7.474, 8.863], [-0.068, -1.329, 8.892], [-1.406, -7.485, 8.916], [-3.097, -3.326, 9.337], [-0.091, -3.257, 9.369], [-4.481, -9.462, 9.404], [-1.432, -9.417, 9.442], [-6.047, -5.119, 9.829], [-2.886, -5.172, 9.84], [-4.621, -11.343, 9.857], [-1.578, -11.275, 9.969], [-4.463, -6.065, 10.126], [-3.103, -0.072, 10.246], [-0.087, -0.073, 10.411], [-1.373, -6.203, 10.422], [-2.91, -8.928, 10.57], [-1.694, -2.883, 10.57], [-4.731, -2.935, 10.609], [-5.848, -9.208, 10.753], [-2.157, -2.144, 11.952], [-2.867, -8.136, 12.026], [-4.876, -2.61, 12.211], [-5.351, -8.876, 12.289], [-4.48, -6.27, 12.563], [-4.087, -0.064, 12.672], [-0.31, -0.933, 12.88], [-0.738, -7.07, 12.858], [-3.319, -3.877, 13.3], [-3.538, -10.077, 13.356], [-1.229, -11.015, 13.579], [-1.163, -4.886, 13.678], [-2.062, -8.492, 14.32], [-1.964, -2.335, 14.384], [-3.002, -6.248, 14.516], [-5.85, -3.173, 14.565], [-5.986, -9.299, 14.574], [-2.813, -0.116, 14.693], [-5.248, -7.026, 15.052], [-5.118, -0.904, 15.128], [-4.264, -10.728, 15.641], [-4.242, -4.597, 15.647], [-3.546, -8.443, 16.109], [-3.447, -2.302, 16.217], [-0.398, -11.504, 16.161], [-0.478, -5.379, 16.122], [-1.239, -9.25, 16.675], [-1.166, -3.126, 16.696], [-2.161, -6.806, 17.1], [-2.061, -0.677, 17.195], [-2.905, -4.531, 17.654], [-2.896, -10.668, 17.619], [-5.974, -7.591, 17.645], [-5.909, -1.457, 17.682], [-5.149, -5.327, 18.12], [-5.128, -11.449, 18.176], [-4.272, -9.023, 18.613], [-4.254, -2.89, 18.668], [-3.491, -6.762, 19.112], [-3.423, -0.626, 19.149], [-0.428, -9.807, 19.174], [-0.421, -3.69, 19.14], [-1.264, -7.543, 19.597], [-1.166, -1.415, 19.69], [-2.157, -5.098, 20.098], [-2.084, -11.225, 20.117], [-2.851, -2.842, 20.661], [-2.928, -8.973, 20.629], [-5.952, -5.919, 20.58], [-5.85, 0.222, 20.674], [-5.155, -3.626, 21.142], [-5.14, -9.748, 21.157]]}, "structure_relaxed_in_r2scan": {"lattice_angstrom": [[-6.077, 0.0, 0.0], [0.0, -12.256, 0.0], [-1.912, 0.469, 36.653]], "species": ["Si", "Si", "Ir", "Ir", "Ir", "Ir", "Si", "Si", "Si", "Si", "Ir", "Ir", "Ir", "Ir", "Si", "Si", "Si", "Si", "Si", "Si", "O", "O", "O", "O", "Ga", "Ga", "Ga", "Ga", "O", "O", "O", "O", "Ga", "Ga", "Ga", "Ga", "O", "O", "O", "O", "O", "O", "O", "O", "Ga", "Ga", "Ga", "Ga", "O", "O", "O", "O", "Ga", "Ga", "Ga", "Ga", "O", "O", "O", "O", "O", "O", "O", "O", "Ga", "Ga", "Ga", "Ga", "O", "O", "O", "O", "Ga", "Ga", "Ga", "Ga", "O", "O", "O", "O", "O", "O", "O", "O", "Ga", "Ga", "Ga", "Ga", "O", "O", "O", "O", "Ga", "Ga", "Ga", "Ga", "O", "O", "O", "O", "O", "O", "O", "O", "Ga", "Ga", "Ga", "Ga", "O", "O", "O", "O", "Ga", "Ga", "Ga", "Ga", "O", "O", "O", "O", "O", "O", "O", "O", "Ga", "Ga", "Ga", "Ga", "O", "O", "O", "O", "Ga", "Ga", "Ga", "Ga", "O", "O", "O", "O", "O", "O", "O", "O", "Ga", "Ga", "Ga", "Ga", "O", "O", "O", "O", "Ga", "Ga", "Ga", "Ga", "O", "O", "O", "O", "O", "O", "O", "O", "Ga", "Ga", "Ga", "Ga", "O", "O", "O", "O", "Ga", "Ga", "Ga", "Ga", "O", "O", "O", "O", "Si", "Si", "Si", "Si", "Si", "Si", "Ir", "Ir", "Ir", "Ir", "Si", "Si", "Si", "Si", "Ir", "Ir", "Ir", "Ir", "Si", "Si", "Si", "Si", "Ir", "Ir", "Ir", "Ir", "Si", "Si", "Si", "Si", "Ir", "Ir", "Ir", "Ir", "Si", "Si", "Si", "Si", "Ir", "Ir", "Ir", "Ir", "Si", "Si", "Si", "Si", "Ir", "Ir", "Ir", "Ir", "Si", "Si"], "cartesian_positions_angstrom": [[-2.441, -7.946, -15.099], [-2.34, -1.826, -14.987], [-4.72, -8.767, -14.66], [-1.57, -11.802, -14.565], [-1.717, -5.692, -14.478], [-4.567, -2.629, -14.483], [-5.663, -6.608, -14.344], [-5.538, -0.405, -14.282], [-0.285, -4.044, -13.528], [-0.207, -10.164, -13.526], [-3.999, -11.092, -13.401], [-4.262, -5.079, -13.295], [-0.768, -1.826, -12.85], [-1.179, -7.995, -12.862], [-3.448, -8.92, -12.681], [-3.124, -2.594, -12.522], [-2.22, -12.3, -12.278], [-2.668, -6.281, -12.204], [-4.694, -0.75, -12.023], [-5.445, -6.73, -11.924], [-1.748, -11.914, -10.736], [-2.842, -5.965, -10.598], [-5.922, -5.989, -10.543], [-4.687, -12.234, -10.55], [-0.138, -2.7, -10.426], [-1.438, -8.836, -10.395], [-4.516, -8.813, -10.289], [-3.127, -2.85, -10.137], [-6.026, -9.875, -9.928], [-2.998, -9.789, -9.843], [-4.709, -3.725, -9.787], [-1.536, -3.77, -9.783], [-0.105, -11.743, -9.463], [-3.13, -11.68, -9.407], [-1.426, -5.632, -9.355], [-4.499, -5.564, -9.327], [-0.111, -1.406, -8.888], [-1.458, -7.569, -8.859], [-3.076, -1.43, -8.846], [-4.504, -7.535, -8.827], [-1.564, -11.599, -8.126], [-4.594, -11.609, -8.092], [-3.013, -5.479, -8.06], [-6.051, -5.501, -8.024], [-1.544, -1.295, -7.467], [-4.586, -1.28, -7.46], [-3.017, -7.45, -7.449], [-6.058, -7.441, -7.431], [0.002, -9.333, -7.104], [-4.557, -3.172, -7.076], [-1.529, -3.178, -7.06], [-3.041, -9.332, -7.081], [-1.519, -10.294, -6.784], [-4.56, -10.296, -6.768], [-6.08, -4.131, -6.764], [-3.042, -4.145, -6.751], [-4.541, -7.081, -6.269], [-3.052, -0.921, -6.276], [-1.514, -7.081, -6.275], [-0.017, -0.928, -6.281], [-4.559, -10.776, -5.012], [-3.04, -4.653, -5.007], [-1.517, -10.771, -5.022], [-0.0, -4.642, -5.013], [-4.557, -7.505, -4.484], [-3.038, -1.377, -4.484], [-1.519, -7.505, -4.484], [0.0, -1.377, -4.484], [-4.557, -2.371, -4.196], [-3.038, -8.498, -4.196], [-1.519, -2.371, -4.196], [0.0, -8.498, -4.196], [-4.557, -4.28, -3.866], [-3.038, -10.408, -3.866], [-1.519, -4.28, -3.866], [0.0, -10.408, -3.866], [-4.557, -6.171, -3.178], [-3.038, -0.043, -3.178], [-1.519, -6.171, -3.178], [0.0, -0.043, -3.178], [-4.557, -10.242, -2.462], [-3.038, -4.115, -2.462], [-1.519, -10.242, -2.462], [0.0, -4.115, -2.462], [-4.557, -12.133, -1.775], [-3.038, -6.005, -1.775], [-1.519, -12.133, -1.775], [0.0, -6.005, -1.775], [-4.557, -1.787, -1.445], [-3.038, -7.915, -1.445], [-1.519, -1.787, -1.445], [0.0, -7.915, -1.445], [-4.557, -8.908, -1.156], [-3.038, -2.78, -1.156], [-1.519, -8.908, -1.156], [0.0, -2.78, -1.156], [-4.557, -5.652, -0.616], [-3.038, -11.78, -0.616], [-1.519, -5.652, -0.616], [0.0, -11.78, -0.616], [-4.557, -9.376, 0.616], [-3.038, -3.248, 0.616], [-1.519, -9.376, 0.616], [0.0, -3.248, 0.616], [-4.557, -6.119, 1.156], [-3.038, -12.247, 1.156], [-1.519, -6.119, 1.156], [0.0, -12.247, 1.156], [-4.557, -0.985, 1.445], [-3.038, -7.113, 1.445], [-1.519, -0.985, 1.445], [0.0, -7.113, 1.445], [-4.557, -2.894, 1.775], [-3.038, -9.022, 1.775], [-1.519, -2.894, 1.775], [0.0, -9.022, 1.775], [-4.557, -4.785, 2.462], [-3.038, -10.913, 2.462], [-1.519, -4.785, 2.462], [0.0, -10.913, 2.462], [-4.557, -8.857, 3.178], [-3.038, -2.729, 3.178], [-1.519, -8.857, 3.178], [0.0, -2.729, 3.178], [-4.557, -10.747, 3.866], [-3.038, -4.619, 3.866], [-1.519, -10.747, 3.866], [0.0, -4.619, 3.866], [-4.557, -0.401, 4.196], [-3.038, -6.529, 4.196], [-1.519, -0.401, 4.196], [0.0, -6.529, 4.196], [-4.557, -7.522, 4.484], [-3.038, -1.394, 4.484], [-1.519, -7.522, 4.484], [0.0, -1.394, 4.484], [-4.554, -4.243, 5.007], [-3.036, -10.376, 5.012], [-1.518, -4.254, 5.013], [-0.001, -10.38, 5.022], [-4.54, -7.97, 6.278], [-3.049, -1.809, 6.272], [-1.497, -7.963, 6.284], [0.0, -1.809, 6.277], [-4.548, -4.74, 6.755], [-1.51, -4.754, 6.768], [-3.03, -10.845, 6.772], [-6.072, -10.848, 6.788], [-4.55, -11.81, 7.084], [0.015, -5.708, 7.062], [-3.033, -5.714, 7.078], [-1.516, -11.809, 7.106], [-1.531, -1.445, 7.433], [-4.572, -1.435, 7.451], [-3.004, -7.606, 7.461], [-6.046, -7.591, 7.469], [-1.535, -3.383, 8.028], [-4.574, -3.405, 8.064], [-2.993, -9.532, 8.096], [-6.023, -9.542, 8.13], [-3.081, -1.348, 8.831], [-4.51, -7.454, 8.85], [-0.051, -1.313, 8.861], [-1.398, -7.476, 8.89], [-3.086, -3.316, 9.332], [-0.082, -3.249, 9.36], [-4.455, -9.456, 9.412], [-1.404, -9.393, 9.467], [-6.046, -5.111, 9.783], [-2.875, -5.155, 9.789], [-4.585, -11.347, 9.847], [-1.558, -11.261, 9.93], [-4.456, -6.031, 10.139], [-3.067, -0.068, 10.293], [-0.069, -0.043, 10.398], [-1.369, -6.18, 10.427], [-2.896, -8.899, 10.556], [-1.659, -2.89, 10.547], [-4.741, -2.914, 10.604], [-5.835, -9.22, 10.743], [-2.129, -2.145, 11.929], [-2.883, -8.12, 12.025], [-4.91, -2.589, 12.209], [-5.361, -8.826, 12.283], [-4.454, -6.273, 12.529], [-4.13, 0.055, 12.688], [-0.32, -0.873, 12.866], [-0.735, -7.042, 12.852], [-3.312, -3.786, 13.302], [-3.579, -10.028, 13.408], [-1.289, -10.957, 13.536], [-1.212, -4.823, 13.541], [-2.04, -8.458, 14.289], [-1.914, -2.254, 14.351], [-3.01, -6.234, 14.491], [-5.859, -3.17, 14.488], [-6.006, -9.315, 14.575], [-2.856, -0.094, 14.668], [-5.241, -7.032, 14.994], [-5.136, -0.913, 15.107], [-4.352, -10.763, 15.668], [-4.324, -4.624, 15.596], [-3.586, -8.491, 16.038], [-3.48, -2.358, 16.075], [-0.46, -11.581, 16.136], [-0.522, -5.416, 16.01], [-1.313, -9.318, 16.608], [-1.198, -3.172, 16.634], [-2.152, -6.856, 17.035], [-2.115, -0.774, 17.199], [-2.95, -4.591, 17.533], [-2.938, -10.748, 17.578], [-6.006, -7.67, 17.516], [-5.944, -1.539, 17.697], [-5.216, -5.397, 18.032], [-5.157, -11.544, 18.118], [-4.328, -9.097, 18.545], [-4.266, -2.989, 18.633], [-3.541, -6.847, 18.969], [-3.481, -0.717, 19.151], [-0.47, -9.894, 19.086], [-0.456, -3.795, 19.132], [-1.294, -7.612, 19.466], [-1.259, -1.531, 19.628], [-2.21, -5.213, 20.028], [-2.095, -11.324, 20.055], [-2.885, -2.971, 20.66], [-2.949, -9.063, 20.528], [-6.006, -6.03, 20.589], [-5.902, 0.102, 20.625], [-5.159, -3.766, 21.068], [-5.132, -9.882, 20.995]]}}, {"contact_face": "(110)", "contact_strains_percent": [-3.0, -4.7], "area_angstrom2": 74.5, "formula": "Ga64Ir30O97Si37", "electron_barrier_eV": 0.71, "hole_barrier_eV": 3.48, "interface_energy_J_per_m2": 1.37, "rough_electron_barriers_at_the_semiconductors_upper_and_lower_faces_from_the_field_in_its_middle_eV": [0.21, 1.21], "k_mesh": [4, 2, 1], "largest_force_eV_per_angstrom": 0.085, "relaxation_settled": true, "thickest_mixed_layer_angstrom": 0.5, "contact_atoms": 67, "contact_atoms_over_3.6_angstrom_from_the_semiconductors": 40, "structure_from_the_learned_potential": {"lattice_angstrom": [[-6.077, 0.0, 0.0], [0.0, -12.256, 0.0], [0.083, -3.34, 35.962]], "species": ["Si", "Si", "Ir", "Ir", "Ir", "Ir", "Si", "Si", "Si", "Si", "Ir", "Ir", "Ir", "O", "Si", "Si", "Si", "Si", "O", "O", "O", "O", "Ga", "Ga", "Ga", "Ga", "O", "O", "O", "Ga", "O", "Ga", "Ga", "Ga", "O", "O", "O", "O", "O", "O", "O", "O", "Ga", "Ga", "Ga", "Ga", "O", "O", "O", "O", "Ga", "Ga", "Ga", "Ga", "O", "O", "O", "O", "O", "O", "O", "O", "Ga", "Ga", "Ga", "Ga", "O", "O", "O", "O", "Ga", "Ga", "Ga", "Ga", "O", "O", "O", "O", "O", "O", "O", "O", "Ga", "Ga", "Ga", "Ga", "O", "O", "O", "O", "Ga", "Ga", "Ga", "Ga", "O", "O", "O", "O", "O", "O", "O", "O", "Ga", "Ga", "Ga", "Ga", "O", "O", "O", "O", "Ga", "Ga", "Ga", "Ga", "O", "O", "O", "O", "O", "O", "O", "O", "Ga", "Ga", "Ga", "Ga", "O", "O", "O", "O", "Ga", "Ga", "Ga", "Ga", "O", "O", "O", "O", "O", "O", "O", "O", "Ga", "Ga", "Ga", "Ga", "O", "O", "O", "O", "Ga", "Ga", "Ga", "Ga", "O", "O", "O", "O", "O", "O", "O", "O", "Ga", "Ga", "Ga", "O", "Ga", "O", "O", "O", "Ga", "Ga", "Ga", "Ga", "O", "O", "O", "O", "Si", "Si", "Si", "Si", "Si", "Ir", "Ir", "Ir", "Si", "Si", "Si", "Si", "Ir", "Ir", "Ir", "Ir", "Si", "Si", "Si", "Si", "Ir", "Ir", "Ir", "Ir", "Si", "Si", "Si", "Si", "Ir", "Ir", "Ir", "Ir", "Si", "Si", "Si", "Si", "Ir", "Ir", "Ir", "Ir", "Si", "Si", "Si", "Si", "Ir", "Ir", "Ir", "Ir", "Si", "Si"], "cartesian_positions_angstrom": [[-2.173, -5.698, -14.928], [-2.131, -11.818, -14.637], [-3.002, -1.832, -14.192], [-6.038, -4.959, -14.256], [-6.037, -10.964, -14.086], [-2.892, -7.77, -14.016], [-5.144, -7.166, -13.868], [-5.271, -1.001, -13.615], [-4.339, -3.595, -13.308], [-4.316, -9.516, -13.098], [-3.611, -11.728, -12.798], [-0.463, -2.665, -12.811], [-0.349, -8.66, -12.446], [-3.384, -4.556, -12.376], [-1.479, -10.815, -12.246], [-2.781, -6.081, -12.211], [-0.49, -6.214, -12.171], [-2.087, -1.213, -11.896], [-1.308, -12.022, -10.96], [-4.344, -12.0, -10.713], [-6.055, -5.812, -10.656], [-3.078, -6.301, -10.607], [-6.057, -2.824, -10.377], [-4.743, -8.888, -10.27], [-1.476, -8.839, -10.196], [-2.979, -2.668, -10.158], [-3.089, -9.744, -9.907], [-4.484, -3.73, -9.874], [-1.53, -3.806, -9.826], [-5.931, -11.847, -9.575], [-0.034, -9.964, -9.591], [-4.544, -5.629, -9.447], [-3.089, -11.64, -9.36], [-1.508, -5.63, -9.356], [-6.077, -1.434, -8.983], [-4.632, -7.565, -8.871], [-1.496, -7.538, -8.814], [-3.035, -1.393, -8.762], [-1.549, -11.627, -8.169], [-3.054, -5.513, -8.101], [-6.054, -5.488, -8.081], [-4.564, -11.638, -8.06], [-1.526, -1.281, -7.453], [-3.045, -7.443, -7.427], [-4.537, -1.289, -7.412], [-6.073, -7.426, -7.41], [-3.042, -9.342, -7.138], [-4.554, -3.186, -7.107], [-1.522, -3.19, -7.111], [-0.015, -9.304, -7.008], [-1.52, -10.326, -6.802], [-3.039, -4.166, -6.78], [0.001, -4.15, -6.776], [-4.575, -10.287, -6.765], [-4.546, -7.056, -6.275], [-3.028, -0.907, -6.251], [-1.53, -7.038, -6.271], [-0.007, -0.939, -6.301], [-4.557, -10.79, -5.017], [-3.04, -4.653, -5.027], [-1.523, -10.791, -5.034], [0.001, -4.651, -5.026], [-4.557, -7.505, -4.484], [-3.038, -1.377, -4.484], [-1.519, -7.505, -4.484], [0.0, -1.377, -4.484], [-4.557, -2.371, -4.196], [-3.038, -8.498, -4.196], [-1.519, -2.371, -4.196], [0.0, -8.498, -4.196], [-4.557, -4.28, -3.866], [-3.038, -10.408, -3.866], [-1.519, -4.28, -3.866], [0.0, -10.408, -3.866], [-4.557, -6.171, -3.178], [-3.038, -0.043, -3.178], [-1.519, -6.171, -3.178], [0.0, -0.043, -3.178], [-4.557, -10.242, -2.462], [-3.038, -4.115, -2.462], [-1.519, -10.242, -2.462], [0.0, -4.115, -2.462], [-4.557, -12.133, -1.775], [-3.038, -6.005, -1.775], [-1.519, -12.133, -1.775], [0.0, -6.005, -1.775], [-4.557, -1.787, -1.445], [-3.038, -7.915, -1.445], [-1.519, -1.787, -1.445], [0.0, -7.915, -1.445], [-4.557, -8.908, -1.156], [-3.038, -2.78, -1.156], [-1.519, -8.908, -1.156], [0.0, -2.78, -1.156], [-4.557, -5.652, -0.616], [-3.038, -11.78, -0.616], [-1.519, -5.652, -0.616], [0.0, -11.78, -0.616], [-4.557, -9.376, 0.616], [-3.038, -3.248, 0.616], [-1.519, -9.376, 0.616], [0.0, -3.248, 0.616], [-4.557, -6.119, 1.156], [-3.038, -12.247, 1.156], [-1.519, -6.119, 1.156], [0.0, -12.247, 1.156], [-4.557, -0.985, 1.445], [-3.038, -7.113, 1.445], [-1.519, -0.985, 1.445], [0.0, -7.113, 1.445], [-4.557, -2.894, 1.775], [-3.038, -9.022, 1.775], [-1.519, -2.894, 1.775], [0.0, -9.022, 1.775], [-4.557, -4.785, 2.462], [-3.038, -10.913, 2.462], [-1.519, -4.785, 2.462], [0.0, -10.913, 2.462], [-4.557, -8.857, 3.178], [-3.038, -2.729, 3.178], [-1.519, -8.857, 3.178], [0.0, -2.729, 3.178], [-4.557, -10.747, 3.866], [-3.038, -4.619, 3.866], [-1.519, -10.747, 3.866], [0.0, -4.619, 3.866], [-4.557, -0.401, 4.196], [-3.038, -6.529, 4.196], [-1.519, -0.401, 4.196], [0.0, -6.529, 4.196], [-4.557, -7.522, 4.484], [-3.038, -1.394, 4.484], [-1.519, -7.522, 4.484], [0.0, -1.394, 4.484], [-4.562, -4.236, 5.017], [-3.04, -10.366, 5.034], [-1.512, -4.234, 5.04], [0.002, -10.365, 5.036], [-4.579, -7.956, 6.3], [-3.023, -1.833, 6.287], [-1.513, -7.974, 6.298], [-0.009, -1.827, 6.272], [-4.549, -4.807, 6.728], [-1.514, -4.763, 6.774], [-3.039, -10.833, 6.788], [-6.073, -10.822, 6.793], [-3.024, -5.756, 7.002], [-1.514, -11.801, 7.121], [-4.56, -11.814, 7.122], [-6.075, -5.701, 7.19], [-4.559, -1.445, 7.383], [-1.514, -1.434, 7.429], [-3.052, -7.625, 7.456], [-0.008, -7.607, 7.48], [-4.555, -3.404, 7.985], [-3.077, -9.522, 8.12], [-1.483, -3.425, 8.14], [-0.023, -9.516, 8.152], [-0.03, -1.429, 8.824], [-3.019, -1.346, 8.87], [-1.544, -7.486, 8.913], [-4.582, -7.479, 8.945], [-3.07, -3.289, 9.268], [-5.963, -3.367, 9.294], [-1.554, -9.402, 9.447], [-3.094, -5.136, 9.519], [-4.618, -9.394, 9.517], [-1.571, -11.268, 9.846], [-4.704, -11.31, 9.863], [-0.018, -5.149, 9.973], [-0.112, -0.118, 10.215], [-1.656, -6.139, 10.277], [-3.135, 0.036, 10.298], [-4.46, -6.138, 10.352], [-4.556, -2.842, 10.563], [-3.089, -9.251, 10.686], [-0.004, -8.967, 10.792], [-2.223, -3.133, 11.118], [-3.649, -2.463, 11.913], [-0.92, -1.336, 12.147], [-2.702, -8.841, 12.245], [-0.4, -9.157, 12.41], [-1.743, -4.31, 12.394], [-2.973, -6.4, 12.484], [-2.989, -0.297, 12.77], [-5.862, -3.258, 13.076], [-5.113, -5.505, 13.24], [-5.361, -11.207, 13.382], [-4.304, -7.879, 13.873], [-4.368, -1.629, 14.069], [-3.408, -3.987, 14.071], [-0.479, -7.24, 14.118], [-3.424, -10.102, 14.178], [-0.481, -0.873, 14.392], [-1.25, -3.194, 14.898], [-1.218, -9.321, 15.007], [-2.147, -11.74, 15.275], [-2.101, -5.667, 15.178], [-2.925, -1.818, 15.828], [-2.909, -7.911, 15.802], [-5.887, -10.963, 15.844], [-5.892, -4.888, 15.687], [-5.17, -0.98, 16.442], [-5.218, -7.119, 16.26], [-4.301, -3.437, 16.841], [-4.274, -9.535, 16.782], [-3.469, -5.667, 17.214], [-3.439, -11.818, 17.269], [-0.472, -2.674, 17.34], [-0.436, -8.76, 17.362], [-1.204, -4.931, 17.75], [-1.214, -11.067, 17.811], [-2.135, -1.198, 18.401], [-2.111, -7.288, 18.259], [-2.903, -3.466, 18.806], [-2.888, -9.59, 18.724], [-5.908, -0.46, 18.833], [-5.964, -6.55, 18.875], [-5.13, -2.673, 19.351], [-5.101, -8.809, 19.289], [-4.288, -5.086, 19.797], [-4.164, -11.287, 19.768], [-3.485, -7.357, 20.228], [-3.479, -1.25, 20.485], [-0.428, -4.302, 20.329], [-0.421, -10.476, 20.186], [-1.264, -6.576, 20.829], [-1.215, -0.406, 20.9]]}, "structure_relaxed_in_r2scan": {"lattice_angstrom": [[-6.077, 0.0, 0.0], [0.0, -12.256, 0.0], [0.109, -3.256, 35.938]], "species": ["Si", "Si", "Ir", "Ir", "Ir", "Ir", "Si", "Si", "Si", "Si", "Ir", "Ir", "Ir", "O", "Si", "Si", "Si", "Si", "O", "O", "O", "O", "Ga", "Ga", "Ga", "Ga", "O", "O", "O", "Ga", "O", "Ga", "Ga", "Ga", "O", "O", "O", "O", "O", "O", "O", "O", "Ga", "Ga", "Ga", "Ga", "O", "O", "O", "O", "Ga", "Ga", "Ga", "Ga", "O", "O", "O", "O", "O", "O", "O", "O", "Ga", "Ga", "Ga", "Ga", "O", "O", "O", "O", "Ga", "Ga", "Ga", "Ga", "O", "O", "O", "O", "O", "O", "O", "O", "Ga", "Ga", "Ga", "Ga", "O", "O", "O", "O", "Ga", "Ga", "Ga", "Ga", "O", "O", "O", "O", "O", "O", "O", "O", "Ga", "Ga", "Ga", "Ga", "O", "O", "O", "O", "Ga", "Ga", "Ga", "Ga", "O", "O", "O", "O", "O", "O", "O", "O", "Ga", "Ga", "Ga", "Ga", "O", "O", "O", "O", "Ga", "Ga", "Ga", "Ga", "O", "O", "O", "O", "O", "O", "O", "O", "Ga", "Ga", "Ga", "Ga", "O", "O", "O", "O", "Ga", "Ga", "Ga", "Ga", "O", "O", "O", "O", "O", "O", "O", "O", "Ga", "Ga", "Ga", "O", "Ga", "O", "O", "O", "Ga", "Ga", "Ga", "Ga", "O", "O", "O", "O", "Si", "Si", "Si", "Si", "Si", "Ir", "Ir", "Ir", "Si", "Si", "Si", "Si", "Ir", "Ir", "Ir", "Ir", "Si", "Si", "Si", "Si", "Ir", "Ir", "Ir", "Ir", "Si", "Si", "Si", "Si", "Ir", "Ir", "Ir", "Ir", "Si", "Si", "Si", "Si", "Ir", "Ir", "Ir", "Ir", "Si", "Si", "Si", "Si", "Ir", "Ir", "Ir", "Ir", "Si", "Si"], "cartesian_positions_angstrom": [[-2.178, -5.679, -14.926], [-2.108, -11.787, -14.618], [-2.998, -1.782, -14.19], [-6.013, -4.939, -14.254], [-6.037, -10.92, -14.09], [-2.941, -7.722, -14.005], [-5.21, -7.196, -13.892], [-5.246, -0.966, -13.599], [-4.29, -3.568, -13.332], [-4.338, -9.455, -13.036], [-3.619, -11.644, -12.797], [-0.451, -2.64, -12.831], [-0.377, -8.625, -12.41], [-3.35, -4.513, -12.367], [-1.465, -10.806, -12.242], [-2.775, -6.057, -12.228], [-0.453, -6.171, -12.192], [-2.079, -1.219, -11.878], [-1.3, -12.025, -10.966], [-4.329, -12.022, -10.692], [-6.052, -5.789, -10.664], [-3.061, -6.263, -10.612], [-6.066, -2.828, -10.385], [-4.731, -8.905, -10.257], [-1.479, -8.847, -10.191], [-2.99, -2.652, -10.166], [-3.084, -9.752, -9.846], [-4.489, -3.717, -9.859], [-1.538, -3.797, -9.817], [-5.916, -11.854, -9.58], [-0.026, -9.981, -9.591], [-4.537, -5.614, -9.452], [-3.082, -11.64, -9.343], [-1.512, -5.623, -9.366], [-6.074, -1.431, -8.953], [-4.621, -7.552, -8.86], [-1.494, -7.533, -8.797], [-3.031, -1.395, -8.737], [-1.55, -11.625, -8.146], [-3.052, -5.501, -8.092], [-6.054, -5.479, -8.08], [-4.559, -11.635, -8.041], [-1.522, -1.27, -7.455], [-3.044, -7.429, -7.436], [-4.537, -1.282, -7.415], [-6.073, -7.408, -7.418], [-3.041, -9.321, -7.087], [-4.553, -3.176, -7.078], [-1.519, -3.177, -7.082], [-0.014, -9.288, -6.994], [-1.517, -10.312, -6.805], [-3.036, -4.154, -6.783], [0.002, -4.144, -6.78], [-4.575, -10.276, -6.768], [-4.548, -7.052, -6.265], [-3.027, -0.904, -6.236], [-1.529, -7.031, -6.258], [-0.004, -0.937, -6.285], [-4.558, -10.772, -5.008], [-3.039, -4.636, -5.018], [-1.52, -10.773, -5.024], [0.001, -4.638, -5.017], [-4.557, -7.505, -4.484], [-3.038, -1.377, -4.484], [-1.519, -7.505, -4.484], [0.0, -1.377, -4.484], [-4.557, -2.371, -4.196], [-3.038, -8.498, -4.196], [-1.519, -2.371, -4.196], [0.0, -8.498, -4.196], [-4.557, -4.28, -3.866], [-3.038, -10.408, -3.866], [-1.519, -4.28, -3.866], [0.0, -10.408, -3.866], [-4.557, -6.171, -3.178], [-3.038, -0.043, -3.178], [-1.519, -6.171, -3.178], [0.0, -0.043, -3.178], [-4.557, -10.242, -2.462], [-3.038, -4.115, -2.462], [-1.519, -10.242, -2.462], [0.0, -4.115, -2.462], [-4.557, -12.133, -1.775], [-3.038, -6.005, -1.775], [-1.519, -12.133, -1.775], [0.0, -6.005, -1.775], [-4.557, -1.787, -1.445], [-3.038, -7.915, -1.445], [-1.519, -1.787, -1.445], [0.0, -7.915, -1.445], [-4.557, -8.908, -1.156], [-3.038, -2.78, -1.156], [-1.519, -8.908, -1.156], [0.0, -2.78, -1.156], [-4.557, -5.652, -0.616], [-3.038, -11.78, -0.616], [-1.519, -5.652, -0.616], [0.0, -11.78, -0.616], [-4.557, -9.376, 0.616], [-3.038, -3.248, 0.616], [-1.519, -9.376, 0.616], [0.0, -3.248, 0.616], [-4.557, -6.119, 1.156], [-3.038, -12.247, 1.156], [-1.519, -6.119, 1.156], [0.0, -12.247, 1.156], [-4.557, -0.985, 1.445], [-3.038, -7.113, 1.445], [-1.519, -0.985, 1.445], [0.0, -7.113, 1.445], [-4.557, -2.894, 1.775], [-3.038, -9.022, 1.775], [-1.519, -2.894, 1.775], [0.0, -9.022, 1.775], [-4.557, -4.785, 2.462], [-3.038, -10.913, 2.462], [-1.519, -4.785, 2.462], [0.0, -10.913, 2.462], [-4.557, -8.857, 3.178], [-3.038, -2.729, 3.178], [-1.519, -8.857, 3.178], [0.0, -2.729, 3.178], [-4.557, -10.747, 3.866], [-3.038, -4.619, 3.866], [-1.519, -10.747, 3.866], [0.0, -4.619, 3.866], [-4.557, -0.401, 4.196], [-3.038, -6.529, 4.196], [-1.519, -0.401, 4.196], [0.0, -6.529, 4.196], [-4.557, -7.522, 4.484], [-3.038, -1.394, 4.484], [-1.519, -7.522, 4.484], [0.0, -1.394, 4.484], [-4.562, -4.256, 5.006], [-3.04, -10.387, 5.024], [-1.514, -4.254, 5.031], [0.002, -10.386, 5.029], [-4.581, -7.97, 6.286], [-3.023, -1.845, 6.268], [-1.516, -7.989, 6.282], [-0.009, -1.838, 6.256], [-4.55, -4.826, 6.727], [-1.521, -4.78, 6.778], [-3.04, -10.852, 6.789], [-6.074, -10.842, 6.797], [-3.028, -5.782, 6.968], [-1.515, -11.827, 7.087], [-4.56, -11.837, 7.094], [-6.08, -5.728, 7.14], [-4.558, -1.468, 7.387], [-1.515, -1.457, 7.428], [-3.055, -7.648, 7.464], [-0.012, -7.628, 7.487], [-4.558, -3.42, 7.963], [-3.08, -9.544, 8.111], [-1.481, -3.437, 8.123], [-0.024, -9.54, 8.147], [-0.026, -1.441, 8.794], [-3.017, -1.361, 8.838], [-1.544, -7.504, 8.887], [-4.583, -7.497, 8.916], [-3.069, -3.315, 9.268], [-5.956, -3.383, 9.29], [-1.554, -9.422, 9.454], [-3.088, -5.155, 9.492], [-4.626, -9.41, 9.526], [-1.584, -11.292, 9.823], [-4.721, -11.33, 9.853], [-0.018, -5.158, 9.943], [-0.128, -0.147, 10.216], [-1.652, -6.158, 10.285], [-3.149, 0.016, 10.286], [-4.454, -6.141, 10.348], [-4.546, -2.848, 10.517], [-3.086, -9.254, 10.669], [-0.013, -8.995, 10.795], [-2.245, -3.153, 11.127], [-3.686, -2.466, 11.906], [-0.916, -1.363, 12.147], [-2.724, -8.813, 12.229], [-0.399, -9.149, 12.436], [-1.75, -4.315, 12.389], [-2.969, -6.394, 12.448], [-2.989, -0.319, 12.721], [-5.87, -3.272, 13.107], [-5.11, -5.527, 13.209], [-5.412, -11.173, 13.41], [-4.262, -7.855, 13.888], [-4.341, -1.66, 14.082], [-3.391, -4.029, 14.084], [-0.437, -7.225, 14.157], [-3.427, -10.118, 14.112], [-0.471, -0.863, 14.382], [-1.254, -3.2, 14.943], [-1.22, -9.349, 14.978], [-2.163, -11.756, 15.294], [-2.082, -5.675, 15.212], [-2.926, -1.833, 15.86], [-2.883, -7.933, 15.794], [-5.871, -10.952, 15.838], [-5.9, -4.875, 15.758], [-5.154, -0.97, 16.438], [-5.154, -7.112, 16.258], [-4.329, -3.413, 16.892], [-4.266, -9.528, 16.798], [-3.461, -5.644, 17.207], [-3.441, -11.805, 17.29], [-0.477, -2.63, 17.365], [-0.428, -8.726, 17.324], [-1.232, -4.882, 17.779], [-1.216, -11.035, 17.792], [-2.114, -1.144, 18.435], [-2.078, -7.249, 18.245], [-2.894, -3.41, 18.81], [-2.868, -9.543, 18.728], [-5.895, -0.401, 18.845], [-5.926, -6.495, 18.845], [-5.103, -2.608, 19.378], [-5.07, -8.74, 19.231], [-4.298, -5.008, 19.803], [-4.187, -11.208, 19.759], [-3.471, -7.271, 20.217], [-3.47, -1.158, 20.503], [-0.423, -4.24, 20.34], [-0.424, -10.369, 20.146], [-1.26, -6.479, 20.781], [-1.226, -0.293, 20.878]]}}], "notes_on_the_results": {"notes": ["in cell 1 the two interfaces together hold much more O than the semiconductor's formula gives, as the search could add and remove atoms; a real contact with less O to draw on could have another barrier", "at electron barriers under 0.31 eV the Fermi level is inside r²SCAN's own conduction band, whose electrons may hold the barrier up", "a negative interface energy may mean that the two crystals gain by reacting, or may come from where a free chemical potential was put in its range. The barrier is that of the arrangements found, and another search could give a different one", "the search could add or remove atoms at the chemical potentials given, as if from a reservoir, and the interface energy includes what that gained; had the two crystals been their only source, with pure elements left over, the same cells would give 1.92 J/m², or less if those elements reacted in turn", "the learned potential has this contact's own cell up to 5% from r²SCAN's, so its choice of cells, and the strain energy that the interface energy rests on, are less sure", "the valence edge is the highest level on the k-mesh, without spin–orbit coupling, so the gap and the hole barrier may be a little over this method's converged values"]}, "run_times": ["structure search with the learned potential PET-MAD, 8 runs (228 to 256 atoms): 1,087 to 1,943 s each on 16 vCPUs (AMD EPYC).", "r²SCAN relaxation, 4 runs (228 to 256 atoms): 319 to 465 s each on 16 vCPUs (AMD EPYC).", "r²SCAN single point (256 atoms): 937 s on 16 vCPUs (AMD EPYC).", "r²SCAN single point, 3 runs (228 to 232 atoms): 153 to 231 s each on 16 vCPUs (AMD EPYC)."]}